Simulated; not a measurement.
{"formula": "SrSc2(SeO3)4", "space_group": "P-1", "property": "point defect", "of": {"defect": "Zr on Sc's site", "site": ["Sc", "1e", 0.5, 0.5, 0]}, "method": {"name": "HSE06 supercell at one k-point, with the atoms held where r²SCAN left them after a search in PBEsol, and corrected for its size", "program": "VASP 6.6.1, with our DFT code for the band gap and the permittivities, and pydefect 0.10.1 for the correction"}, "notes": ["Charges from +1 to −1 were calculated, in a supercell of 76 atoms whose images lie 10.6 Å apart. There, at one mean-value k-point, away from Γ, VASP relaxed twelve defect structures with PBEsol, and then, with r²SCAN, the best at each charge that the defect held. A relaxation stops, often at its first step in the second functional, once it is predicted to gain under 4 meV more in the first or 8 meV in the second, and that gain is counted. One that runs out of steps may have up to 50 meV left. The size correction (after Kumagai and Oba) uses a static permittivity of 9 to 46 by axis. Of two sites it is on the one that is lowest at a charge of +1, by 0.01 eV in PBEsol. Its other charges were started only there, and on another site its levels may differ.", "Where Zr has a partly filled d or f shell, its levels are less sure, since its structures and spins come from semilocal functionals, and a hybrid too can misplace such a shell.", "Only the nearest neighbours are listed, so longer bonds may be left out.", "The remaining notes are on the crystal's structure and ground state.", "The gap in r²SCAN is typically 20 to 30% too narrow, by our tests."], "caution": "Some of these results are doubtful; see the notes after them.", "values": {"host_band_gap_eV": 5.63, "stable_charges": null, "transition_levels": [{"charges": "+1/-1", "above_valence_band_eV": null, "below_conduction_band_eV": null}]}, "structure": {"cell": {"a": 5.323, "b": 7.026, "c": 7.769, "alpha": 85.86, "beta": 89.14, "gamma": 84.6}, "sites": [["Sr", "1a", 0, 0, 0], ["Sc", "1b", 0, 0, 0.5], ["Sc", "1e", 0.5, 0.5, 0], ["Se", "2i", 0.0111, 0.5472, 0.7337], ["Se", "2i", 0.478, 0.1924, 0.6921], ["O", "2i", 0.023, 0.7098, 0.5642], ["O", "2i", 0.1489, 0.6528, 0.8983], ["O", "2i", 0.2365, 0.9385, 0.2835], ["O", "2i", 0.2837, 0.0168, 0.6795], ["O", "2i", 0.3016, 0.4285, 0.2198], ["O", "2i", 0.4161, 0.2388, 0.9029]], "relaxed_in": "r²SCAN", "starting_structure": "a guess, made by putting other elements into another crystal's structure, and relaxing or resizing it with learned potentials"}, "ground_state": {"method": "r²SCAN", "program": "our DFT code", "energy_above_hull_meV_per_atom": 2, "magnetic_order": "none"}, "notes_on_the_results": {"notes": ["VASP then ran HSE06 on three of the defect's structures and on the perfect cell, with the atoms held. Those are the states that were stable in r²SCAN or might become so, with any other spin that lay lowest in PBEsol but that neither of the two could hold, and the hybrid hasn't tested any other charge. The valence-band top is the perfect cell's highest level, moved by r²SCAN's step from its k-point to the true top, and the gap of 5.6 eV is HSE06's by our DFT code.", "The study in r²SCAN has these doubts. At a charge of −1, but for the move of the conduction-band bottom to HSE06's, electrons are bound hardly more deeply than in the perfect crystal, if at all, and may lie on the host. So that charge isn't counted. Whether a charge more negative than +1 is stable isn't known, since that turns on an energy that this method can't give. The hybrid ran only on its structures, so a level beside a charge of −1 isn't settled here either.", "As the Fermi level rises through the gap, the defect's charge seems to go from +1 to −1. (+1/−1) isn't settled, and came out 3.45 eV above the valence-band top and 2.18 eV below the conduction-band bottom. It takes more than one electron at once (negative U), and there the charge 0 lies 0.47 eV higher.", "Counting from the valence-band top, the study from r²SCAN's energies, in the same gap, has (+1/−1) at 3.32 eV. Not all of that study's levels are settled.", "At a charge of +1, it has 6 O at 2.06 to 2.15 Å, where Sc had 6 O at 2.05 to 2.19 Å. At a charge of −1, it has 6 O at 1.87 to 2.28 Å, where Sc had 6 O at 2.05 to 2.19 Å, and one Se atom has moved 0.8 Å away from the defect's site.", "HSE06 often makes so wide a gap too narrow, by a few tenths of an eV or, in the widest, by over 2 eV, so levels may lie further from one edge or both than is given, and one just inside the true gap may be missed."], "on_the_method": {"known_error": "Twenty donors' levels were 0.13 eV from measured ones on average, but the eight deeper than 0.1 eV were 0.3 off and the worst 1.2."}}, "run_times": {"this_property": ["Our DFT code, r²SCAN single point (19 atoms, 36 k-points): 10 s on 4 vCPUs (Intel Xeon).", "Our DFT code, HSE06 single point with band energies (19 atoms, 24 k-points, bands at 4 k-points): 1.9 min on 16 vCPUs (AMD EPYC).", "Our DFT code, r²SCAN single point with band energies (19 atoms, 64 k-points, bands at 4 k-points): 9 s on 16 vCPUs (AMD EPYC).", "Our DFT code, r²SCAN DFPT Γ-point phonons, permittivity and Born charges with their ground state (19 atoms, 36 k-points, further k-points of its own for the field's response): 46 s on 16 vCPUs (AMD EPYC).", "pydefect, finite-size charge corrections, 13 runs: 2 to 5 s each on 4 vCPUs (AMD EPYC), summing to 51 s.", "Its runs, timed or not, include those on the perfect crystal, and the semilocal search for the defect's structures."]}}